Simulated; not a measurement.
{"formula": "CsKPbO3", "space_group": "Cmcm", "property": "Bader charges", "method": {"name": "r²SCAN, with Bader's analysis of the density", "program": "our DFT code", "known_error": "In our tests on over 100 crystals, our DFT code's and VASP's mean charges of an element differed by 0.01 e in the median, and by about 0.3 e at most, in perchlorates, where our DFT code's match a calculation with all the electrons."}, "notes": ["A Bader charge is not an oxidation state: in a salt it's usually smaller, and in an alloy it also counts how the atoms share the space.", "Our own script averages the atoms' charges, and gives any maximum of the density on a bond between two like atoms of a non-metal or metalloid to those atoms.", "The values leave out spin–orbit coupling.", "The remaining notes are on the crystal's structure and ground state.", "The gap in r²SCAN is typically 20 to 30% too narrow, by our tests."], "caution": "The crystal's structure or ground state is in some doubt; see the notes after the results.", "values": {"mean_charges_e": {"Cs": 0.85, "K": 0.84, "Pb": 1.94, "O": -1.21}, "mean_basin_volumes_Å3": {"Cs": 37.4, "K": 19.1, "Pb": 16.7, "O": 18.1}}, "structure": {"cell": {"a": 6.565, "b": 12.663, "c": 6.135}, "sites": [["Cs", "4c", 0, 0.2559, 0.25], ["K", "4c", 0, 0.583, 0.25], ["Pb", "4c", 0, 0.9463, 0.25], ["O", "4c", 0, 0.785, 0.25], ["O", "8e", 0.2128, 0, 0]], "relaxed_in": "r²SCAN", "starting_structure": "a calculated one, made by putting other elements into a structure from the Materials Project or the Crystallography Open Database and relaxing it with the learned potential PET-OMat"}, "ground_state": {"method": "r²SCAN", "program": "our DFT code", "energy_above_hull_meV_per_atom": 12, "magnetic_order": "none"}, "notes_on_the_results": {"notes": ["The remaining notes are on the crystal's structure and ground state.", "The crystal lies 12 meV per atom above another structure of this formula, one built by analogy with a form of CsKSnO₃, in space group C2/c."]}, "run_times": {"this_property": ["Our DFT code, r²SCAN single point with Bader charges (12 atoms, 144 k-points): 15 s on 4 vCPUs (Intel Xeon)."]}}